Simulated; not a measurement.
{"material": "MgCu₂ on CdZnTe₂(001)", "family": "metallic compounds on III–V and II–VI semiconductors", "design": {"semiconductor": "CdZnTe2", "face": "(001)", "contact": "MgCu2"}, "name": "MgCu₂ on CdZnTe₂(001)", "semiconductor": "CdZnTe2", "semiconductor_face": "(001)", "contact": "MgCu2", "contact_structure": "relaxed from COD 1524810", "contact_space_group": "Fd-3m", "spin": "none, so any magnetic order is left out", "terminating_element": null, "segregated_element": null, "method": "Periodic cells of alternating semiconductor and contact, each with two interfaces and its own orientation of the contact, which takes the strain. The learned potential PET-MAD chose each cell's endings and arrangement. Our DFT code then relaxed all but the semiconductor's middle in r²SCAN (with that build's own PAW datasets, at 480 eV). That build's own runs of the bulk crystals set its energies and levels against tables of the crystals' lattices, energies of formation and HSE06 band edges. Those tables and the comparison with measurements were made beforehand, with older builds of our DFT code. A barrier joins r²SCAN's Fermi level to the bulk's HSE06 band edges through the electrostatic potential in that middle, with spin–orbit coupling in the valence edge. It and the interface energy are means of the cell's two interfaces. The interface energy is against the bulk semiconductor and the strained contact, whose strain energy is the learned potential's, at the chemical potentials given, which are in the middle of any range that is left free, and against the pure element for any added atoms. That with no reservoir has each cell at the potentials that favour it least, of those that the two crystals allow with the difference between the two mixed elements held as given. A relaxation has settled once its forces are under 0.12 eV/Å and the next step promises under 0.03 eV, or once they are under 0.35 eV/Å and two steps have gained under 0.03 eV.", "check_against_measurements": {"summary": "This method failed its comparison with measurements on such contacts. Against 47 published barriers of cleanly laid contacts on III–V crystals, nearly all pure metals and two on an antimony-covered face, it was 0.30 eV off (root mean square), and 0.19 eV too low on average. The difference between two contacts on one crystal was 0.22 eV off, which is worse than the 0.17 eV of predicting none, though the difference between two semiconductors under one metal did beat that. These compounds, the ordered alloys and interface energies are unchecked. So these values are this method's, and aren't known to be a real contact's.", "properties": {}}, "notes": ["every interface is clean and at 0 K; the search lets the outer 3 to 4 Å of each crystal mix, which for a reactive metal can take up most or all of the contact, as that may be only 11 Å thick", "the search is short and can miss the lowest arrangement, and the barriers have no image lowering or band bending", "the k-mesh is shifted to leave out the zone's centre, so states at a band's very edge aren't sampled; a negative barrier means that the Fermi level lies in the band, and its size is rough", "VASP supplied the band edges' small steps from the k-mesh to the true extrema, and the spin–orbit shift", "the two mixed elements' chemical potentials differ as the energies of formation of CdTe and ZnTe do, or as nearly as the contact allows", "CdZnTe₂ is an ordered crystal, which stands for the alloy with equal parts", "a parent compound's calculated gap is 0.2 to 0.4 eV too narrow, so this crystal's is probably narrower than the real alloy's", "the comparison with measurements above has no II–VI crystal; in a separate one, electron barriers on ZnS, ZnTe and CdTe were nearly 0.4 eV too low"], "caution": "Some of these results are doubtful; see the notes after them.", "electron_barrier_eV": 0.42, "hole_barrier_eV": 1.06, "hse06_band_gap_eV": 1.48, "interface_energy_J_per_m2": 0.5, "interface_energy_with_no_reservoir_J_per_m2": 0.86, "values_are": "means over the cells", "cells_without_a_result": 0, "barrier_standard_error_eV": 0.24, "barrier_standard_error_is": "from the difference between a cell's two interfaces", "chemical_potentials_against_the_elements_eV": {"Cd": -0.56, "Zn": -0.56, "Te": -0.56, "Mg": -0.19, "Cu": -0.1}, "cells": [{"contact_face": "(100)", "contact_strains_percent": [1.5, 1.5], "area_angstrom2": 99.8, "formula": "Cd20Cu64Mg38Te46Zn20", "electron_barrier_eV": 0.42, "hole_barrier_eV": 1.06, "interface_energy_J_per_m2": 0.5, "rough_electron_barriers_at_the_semiconductors_upper_and_lower_faces_from_the_field_in_its_middle_eV": [0.66, 0.17], "k_mesh": [4, 4, 1], "largest_force_eV_per_angstrom": 0.035, "relaxation_settled": true, "thickest_mixed_layer_angstrom": 3.4, "contact_atoms": 102, "contact_atoms_over_3.6_angstrom_from_the_semiconductors": 73, "structure_from_the_learned_potential": {"lattice_angstrom": [[4.468, 8.936, 0.0], [-8.936, 4.468, 0.0], [2.739, 0.025, 42.938]], "species": ["Cu", "Cu", "Cu", "Cu", "Cu", "Cu", "Cu", "Cu", "Mg", "Mg", "Mg", "Mg", "Cu", "Cu", "Cu", "Cu", "Cu", "Cu", "Cu", "Cu", "Mg", "Mg", "Mg", "Mg", "Mg", "Te", "Te", "Te", "Te", "Te", "Cd", "Cd", "Cd", "Cd", "Cd", "Te", "Te", "Te", "Te", "Te", "Zn", "Zn", "Zn", "Zn", "Zn", "Te", "Te", "Te", "Te", "Te", "Cd", "Cd", "Cd", "Cd", "Cd", "Te", "Te", "Te", "Te", "Te", "Zn", "Zn", "Zn", "Zn", "Zn", "Te", "Te", "Te", "Te", "Te", "Cd", "Cd", "Cd", "Cd", "Cd", "Te", "Te", "Te", "Te", "Te", "Zn", "Zn", "Zn", "Zn", "Zn", "Te", "Te", "Te", "Te", "Te", "Cd", "Cd", "Cd", "Cd", "Cd", "Te", "Te", "Te", "Te", "Te", "Zn", "Zn", "Mg", "Zn", "Zn", "Te", "Te", "Te", "Mg", "Te", "Te", "Zn", "Mg", "Mg", "Mg", "Te", "Cu", "Cu", "Cu", "Cu", "Cu", "Cu", "Cu", "Cu", "Mg", "Mg", "Mg", "Mg", "Cu", "Cu", "Cu", "Cu", "Cu", "Cu", "Cu", "Cu", "Mg", "Mg", "Mg", "Mg", "Cu", "Cu", "Cu", "Cu", "Cu", "Cu", "Cu", "Cu", "Mg", "Mg", "Mg", "Mg", "Cu", "Cu", "Cu", "Cu", "Cu", "Cu", "Cu", "Cu", "Mg", "Mg", "Mg", "Mg", "Cu", "Cu", "Cu", "Cu", "Cu", "Cu", "Cu", "Cu", "Mg", "Mg", "Mg", "Mg", "Cu", "Cu", "Cu", "Cu", "Cu", "Cu", "Cu", "Cu", "Mg", "Mg", "Mg", "Mg"], "cartesian_positions_angstrom": [[-1.781, 8.413, -17.106], [2.766, 6.107, -17.088], [1.592, 3.884, -17.056], [-0.649, 10.621, -17.05], [-4.0, 3.94, -17.027], [3.885, 8.34, -17.013], [-2.924, 6.161, -17.009], [0.47, 1.667, -16.979], [1.089, 8.304, -16.381], [-5.673, 6.196, -16.349], [-3.377, 10.604, -16.292], [-1.234, 3.932, -16.249], [-1.089, 6.736, -15.549], [-3.372, 2.198, -15.432], [1.024, 5.617, -15.432], [-5.616, 8.906, -15.354], [-5.681, 3.328, -15.356], [-1.228, 1.094, -15.311], [-7.889, 4.434, -15.272], [-3.387, 7.834, -15.278], [-0.955, 9.513, -14.636], [3.304, 7.173, -14.633], [0.99, 2.763, -14.575], [-3.664, 5.024, -14.522], [-0.044, 6.599, -13.209], [-6.448, 4.526, -13.058], [1.83, 9.076, -12.994], [2.31, 4.718, -12.831], [-2.671, 8.666, -12.693], [-1.83, 4.384, -12.589], [-2.241, 11.163, -11.271], [-6.651, 6.772, -11.139], [2.301, 6.974, -10.902], [-2.243, 2.142, -10.912], [-2.293, 6.54, -10.804], [-0.09, 11.159, -9.358], [-4.368, 11.211, -9.334], [0.068, 2.196, -9.337], [0.033, 6.721, -9.247], [-4.558, 6.687, -9.245], [-4.482, 4.423, -7.811], [-4.468, 8.965, -7.819], [0.018, 0.002, -7.807], [0.012, 4.429, -7.822], [-0.007, 8.978, -7.808], [-6.702, 4.468, -6.376], [2.234, 4.468, -6.376], [2.234, 8.936, -6.376], [-2.234, 4.468, -6.376], [-2.234, 8.936, -6.376], [-2.234, 11.169, -4.653], [-6.702, 6.702, -4.653], [2.234, 6.702, -4.653], [-2.234, 2.234, -4.653], [-2.234, 6.702, -4.653], [0.0, 11.169, -2.929], [-4.468, 6.702, -2.929], [-4.468, 11.169, -2.929], [-0.0, 2.234, -2.929], [-0.0, 6.702, -2.929], [-4.468, 4.468, -1.464], [-4.468, 8.936, -1.464], [0.0, 0.0, -1.464], [-0.0, 4.468, -1.464], [-0.0, 8.936, -1.464], [-6.702, 4.468, -0.0], [2.234, 4.468, -0.0], [2.234, 8.936, -0.0], [-2.234, 4.468, -0.0], [-2.234, 8.936, -0.0], [-2.234, 11.169, 1.724], [-6.702, 6.702, 1.724], [2.234, 6.702, 1.724], [-2.234, 2.234, 1.724], [-2.234, 6.702, 1.724], [0.0, 11.169, 3.447], [-4.468, 6.702, 3.447], [-4.468, 11.169, 3.447], [-0.0, 2.234, 3.447], [-0.0, 6.702, 3.447], [-4.468, 4.468, 4.912], [-4.468, 8.936, 4.912], [0.0, 0.0, 4.912], [-0.0, 4.468, 4.912], [-0.0, 8.936, 4.912], [-6.702, 4.468, 6.376], [2.234, 4.468, 6.376], [2.234, 8.936, 6.376], [-2.234, 4.468, 6.376], [-2.234, 8.936, 6.376], [-2.161, 11.165, 8.019], [-6.71, 6.726, 8.208], [2.32, 6.688, 8.065], [-2.137, 2.227, 8.092], [-2.456, 6.708, 8.093], [-0.047, 6.827, 9.601], [-4.358, 10.897, 9.71], [-4.438, 2.348, 9.783], [-0.051, 2.24, 9.95], [-4.47, 6.91, 10.063], [-4.328, 13.198, 10.812], [0.282, 9.054, 11.031], [-4.586, 4.548, 11.473], [-4.102, 9.081, 11.807], [0.13, 6.582, 12.188], [2.43, 8.381, 12.506], [-7.035, 4.547, 12.791], [1.245, 4.42, 13.042], [-0.334, 1.964, 13.083], [-1.613, 8.36, 13.158], [-2.936, 3.498, 13.535], [-5.202, 10.06, 13.746], [-2.974, 11.581, 14.718], [1.469, 9.587, 14.797], [-0.81, 5.089, 14.868], [-5.001, 7.14, 14.857], [-1.221, 9.496, 15.505], [1.992, 5.13, 15.548], [0.812, 2.852, 15.564], [3.254, 7.231, 15.561], [-4.541, 2.816, 15.572], [-2.289, 7.298, 15.573], [-3.435, 5.006, 15.634], [-0.184, 0.673, 15.609], [-6.281, 5.036, 16.417], [-4.089, 9.463, 16.466], [0.423, 7.286, 16.566], [-1.784, 2.802, 16.572], [-1.813, 11.195, 17.162], [2.624, 8.914, 17.246], [-6.296, 7.831, 17.245], [-4.014, 12.344, 17.226], [0.417, 10.04, 17.265], [-1.75, 5.629, 17.318], [0.442, 4.505, 17.341], [-3.976, 6.699, 17.342], [2.661, 6.144, 18.133], [-1.818, 8.422, 18.147], [0.471, 1.7, 18.152], [-4.05, 3.938, 18.155], [-6.818, 3.92, 18.967], [-5.72, 6.176, 19.01], [-2.363, 1.679, 18.998], [-1.236, 3.938, 19.045], [-4.61, 8.4, 19.011], [-3.474, 10.639, 18.956], [-0.119, 6.162, 19.08], [0.985, 8.404, 19.04], [3.78, 8.393, 19.826], [-0.689, 10.633, 19.837], [1.567, 3.922, 19.858], [-2.92, 6.175, 19.859], [-5.157, 4.485, 20.704], [-7.386, 5.594, 20.715], [-0.686, 2.24, 20.72], [-2.92, 3.364, 20.716], [-2.918, 8.973, 20.715], [-5.143, 10.087, 20.711], [1.565, 6.731, 20.745], [-0.69, 7.848, 20.745], [-5.158, 7.277, 21.583], [-0.682, 5.041, 21.589], [-2.919, 11.754, 21.548], [1.556, 9.515, 21.574], [-1.244, 9.526, 22.429], [-4.593, 2.824, 22.412], [3.246, 7.283, 22.444], [-0.114, 0.574, 22.432], [-3.485, 5.05, 22.419], [-2.382, 7.292, 22.443], [0.983, 2.815, 22.436], [2.117, 5.035, 22.434], [-4.014, 9.506, 23.283], [0.422, 7.28, 23.308], [-6.268, 5.04, 23.305], [-1.798, 2.814, 23.31], [0.452, 10.094, 24.108], [-1.782, 11.205, 24.121], [-3.988, 12.304, 24.14], [2.673, 8.971, 24.14], [-1.808, 5.608, 24.13], [-4.074, 6.705, 24.143], [-6.282, 7.813, 24.156], [0.418, 4.508, 24.163], [-4.039, 3.941, 25.01], [0.454, 1.699, 25.004], [-1.792, 8.424, 25.027], [2.678, 6.109, 24.937]]}, "structure_relaxed_in_r2scan": {"lattice_angstrom": [[4.468, 8.936, 0.0], [-8.936, 4.468, 0.0], [2.73, 0.028, 43.005]], "species": ["Cu", "Cu", "Cu", "Cu", "Cu", "Cu", "Cu", "Cu", "Mg", "Mg", "Mg", "Mg", "Cu", "Cu", "Cu", "Cu", "Cu", "Cu", "Cu", "Cu", "Mg", "Mg", "Mg", "Mg", "Mg", "Te", "Te", "Te", "Te", "Te", "Cd", "Cd", "Cd", "Cd", "Cd", "Te", "Te", "Te", "Te", "Te", "Zn", "Zn", "Zn", "Zn", "Zn", "Te", "Te", "Te", "Te", "Te", "Cd", "Cd", "Cd", "Cd", "Cd", "Te", "Te", "Te", "Te", "Te", "Zn", "Zn", "Zn", "Zn", "Zn", "Te", "Te", "Te", "Te", "Te", "Cd", "Cd", "Cd", "Cd", "Cd", "Te", "Te", "Te", "Te", "Te", "Zn", "Zn", "Zn", "Zn", "Zn", "Te", "Te", "Te", "Te", "Te", "Cd", "Cd", "Cd", "Cd", "Cd", "Te", "Te", "Te", "Te", "Te", "Zn", "Zn", "Mg", "Zn", "Zn", "Te", "Te", "Te", "Mg", "Te", "Te", "Zn", "Mg", "Mg", "Mg", "Te", "Cu", "Cu", "Cu", "Cu", "Cu", "Cu", "Cu", "Cu", "Mg", "Mg", "Mg", "Mg", "Cu", "Cu", "Cu", "Cu", "Cu", "Cu", "Cu", "Cu", "Mg", "Mg", "Mg", "Mg", "Cu", "Cu", "Cu", "Cu", "Cu", "Cu", "Cu", "Cu", "Mg", "Mg", "Mg", "Mg", "Cu", "Cu", "Cu", "Cu", "Cu", "Cu", "Cu", "Cu", "Mg", "Mg", "Mg", "Mg", "Cu", "Cu", "Cu", "Cu", "Cu", "Cu", "Cu", "Cu", "Mg", "Mg", "Mg", "Mg", "Cu", "Cu", "Cu", "Cu", "Cu", "Cu", "Cu", "Cu", "Mg", "Mg", "Mg", "Mg"], "cartesian_positions_angstrom": [[-1.771, 8.409, -17.137], [2.768, 6.116, -17.105], [1.582, 3.886, -17.083], [-0.654, 10.612, -17.078], [-4.007, 3.965, -17.069], [3.885, 8.34, -17.041], [-2.907, 6.16, -17.046], [0.479, 1.654, -17.01], [1.094, 8.301, -16.388], [-5.674, 6.211, -16.352], [-3.377, 10.605, -16.296], [-1.233, 3.925, -16.267], [-1.096, 6.738, -15.563], [-3.37, 2.216, -15.496], [1.016, 5.623, -15.473], [-5.629, 8.911, -15.376], [-5.684, 3.322, -15.388], [-1.232, 1.101, -15.347], [-7.88, 4.442, -15.291], [-3.401, 7.839, -15.33], [-0.936, 9.504, -14.64], [3.322, 7.181, -14.627], [0.97, 2.768, -14.589], [-3.661, 5.027, -14.533], [-0.028, 6.58, -13.222], [-6.46, 4.487, -13.039], [1.853, 9.038, -12.922], [2.314, 4.702, -12.816], [-2.659, 8.689, -12.686], [-1.853, 4.408, -12.552], [-2.248, 11.152, -11.263], [-6.647, 6.743, -11.177], [2.296, 6.944, -10.909], [-2.245, 2.143, -10.91], [-2.298, 6.58, -10.801], [-0.089, 11.16, -9.344], [-4.376, 11.208, -9.318], [0.075, 2.199, -9.34], [0.03, 6.72, -9.23], [-4.567, 6.686, -9.237], [-4.48, 4.424, -7.828], [-4.472, 8.964, -7.838], [0.014, 0.008, -7.826], [0.009, 4.426, -7.84], [-0.006, 8.977, -7.82], [-6.702, 4.468, -6.376], [2.234, 4.468, -6.376], [2.234, 8.936, -6.376], [-2.234, 4.468, -6.376], [-2.234, 8.936, -6.376], [-2.234, 11.169, -4.653], [-6.702, 6.702, -4.653], [2.234, 6.702, -4.653], [-2.234, 2.234, -4.653], [-2.234, 6.702, -4.653], [0.0, 11.169, -2.929], [-4.468, 6.702, -2.929], [-4.468, 11.169, -2.929], [0.0, 2.234, -2.929], [0.0, 6.702, -2.929], [-4.468, 4.468, -1.464], [-4.468, 8.936, -1.464], [0.0, 0.0, -1.464], [0.0, 4.468, -1.464], [0.0, 8.936, -1.464], [-6.702, 4.468, 0.0], [2.234, 4.468, 0.0], [2.234, 8.936, 0.0], [-2.234, 4.468, 0.0], [-2.234, 8.936, 0.0], [-2.234, 11.169, 1.724], [-6.702, 6.702, 1.724], [2.234, 6.702, 1.724], [-2.234, 2.234, 1.724], [-2.234, 6.702, 1.724], [0.0, 11.169, 3.447], [-4.468, 6.702, 3.447], [-4.468, 11.169, 3.447], [0.0, 2.234, 3.447], [0.0, 6.702, 3.447], [-4.468, 4.468, 4.912], [-4.468, 8.936, 4.912], [0.0, 0.0, 4.912], [0.0, 4.468, 4.912], [0.0, 8.936, 4.912], [-6.702, 4.468, 6.376], [2.234, 4.468, 6.376], [2.234, 8.936, 6.376], [-2.234, 4.468, 6.376], [-2.234, 8.936, 6.376], [-2.17, 11.166, 8.03], [-6.702, 6.721, 8.214], [2.314, 6.692, 8.074], [-2.138, 2.223, 8.098], [-2.452, 6.71, 8.108], [-0.045, 6.805, 9.601], [-4.366, 10.909, 9.695], [-4.437, 2.36, 9.768], [-0.038, 2.247, 9.914], [-4.47, 6.925, 10.05], [-4.351, 13.211, 10.808], [0.269, 9.055, 10.997], [-4.583, 4.564, 11.482], [-4.114, 9.099, 11.816], [0.174, 6.572, 12.196], [2.412, 8.405, 12.457], [-7.028, 4.526, 12.742], [1.296, 4.408, 13.03], [-0.294, 1.938, 13.184], [-1.606, 8.297, 13.156], [-2.921, 3.512, 13.515], [-5.205, 10.064, 13.76], [-2.977, 11.577, 14.696], [1.499, 9.584, 14.789], [-0.804, 5.104, 14.832], [-4.972, 7.12, 14.832], [-1.214, 9.489, 15.499], [1.986, 5.134, 15.541], [0.816, 2.839, 15.589], [3.254, 7.225, 15.589], [-4.539, 2.808, 15.571], [-2.299, 7.307, 15.574], [-3.44, 4.997, 15.626], [-0.187, 0.672, 15.648], [-6.268, 5.033, 16.398], [-4.092, 9.459, 16.44], [0.417, 7.297, 16.557], [-1.777, 2.806, 16.557], [-1.822, 11.19, 17.161], [2.622, 8.91, 17.276], [-6.298, 7.825, 17.238], [-4.015, 12.347, 17.242], [0.429, 10.032, 17.262], [-1.751, 5.625, 17.312], [0.438, 4.516, 17.328], [-3.972, 6.699, 17.335], [2.662, 6.14, 18.124], [-1.832, 8.426, 18.136], [0.47, 1.7, 18.151], [-4.045, 3.928, 18.132], [-6.81, 3.914, 18.975], [-5.705, 6.17, 18.998], [-2.37, 1.696, 18.992], [-1.235, 3.942, 19.042], [-4.611, 8.402, 18.992], [-3.481, 10.634, 18.95], [-0.123, 6.158, 19.088], [0.965, 8.382, 19.054], [3.772, 8.399, 19.831], [-0.688, 10.629, 19.831], [1.557, 3.928, 19.862], [-2.923, 6.17, 19.863], [-5.161, 4.499, 20.708], [-7.378, 5.596, 20.724], [-0.694, 2.237, 20.729], [-2.928, 3.369, 20.726], [-2.93, 8.971, 20.723], [-5.144, 10.082, 20.715], [1.563, 6.722, 20.764], [-0.71, 7.84, 20.763], [-5.156, 7.284, 21.598], [-0.694, 5.043, 21.607], [-2.93, 11.745, 21.564], [1.549, 9.521, 21.584], [-1.25, 9.526, 22.445], [-4.606, 2.821, 22.422], [3.243, 7.287, 22.46], [-0.117, 0.576, 22.45], [-3.493, 5.05, 22.452], [-2.399, 7.297, 22.469], [0.975, 2.814, 22.451], [2.117, 5.031, 22.457], [-4.021, 9.508, 23.315], [0.418, 7.285, 23.322], [-6.264, 5.042, 23.328], [-1.808, 2.819, 23.333], [0.439, 10.097, 24.136], [-1.794, 11.203, 24.15], [-3.994, 12.302, 24.172], [2.667, 8.971, 24.163], [-1.814, 5.635, 24.161], [-4.083, 6.718, 24.186], [-6.292, 7.798, 24.179], [0.412, 4.504, 24.184], [-4.042, 3.944, 25.051], [0.447, 1.692, 25.034], [-1.806, 8.429, 25.063], [2.667, 6.117, 24.97]]}}], "notes_on_the_results": {"notes": ["in cell 1 the two interfaces together are rich in the semiconductor's anions, as the search could choose among a face's endings and add atoms; a real contact with fewer to draw on could have another barrier", "in its cell the two crystals have mixed, so the interface isn't abrupt: the barrier there is that of the mixed layer found, and not of the contact's own crystal and face, and the interface energy includes the heat of that reaction, as far as this thin cell and short search let it go", "the search could add or remove atoms at the chemical potentials given, as if from a reservoir, and the interface energy includes what that gained; had the two crystals been their only source, with pure elements left over or the alloy's proportions shifted, the same cells would give 0.86 J/m², or less if those elements reacted in turn", "along (001) this ordered alloy is a stack of pure planes, and the search tried only three of each face's four endings, so which parent compound's layer meets the contact, and a surplus of up to a plane, may come from that limit or from only a slight preference"]}, "run_times": ["structure search with the learned potential PET-MAD (188 atoms): 1,188 s on 16 vCPUs (AMD EPYC).", "r²SCAN relaxation of a contact's cell in our DFT code (188 atoms): 125 s on 32 vCPUs (AMD EPYC).", "r²SCAN single point of a contact's cell in our DFT code (188 atoms): 150 s on 60 vCPUs (Intel Xeon).", "r²SCAN single point of the bulk semiconductor in our DFT code (4 atoms): 4 s on 16 vCPUs (AMD EPYC).", "r²SCAN single points of the bulk references in our DFT code, 4 runs (1 to 6 atoms): 3 to 7 s each on 8 vCPUs (AMD EPYC, Intel Xeon).", "r²SCAN single points of the bulk references in our DFT code, 3 runs (2 to 3 atoms): 4 to 6 s each on 16 vCPUs (AMD EPYC)."]}